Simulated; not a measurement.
{"formula": "AlSb", "space_group": "F-43m", "property": "a dopant's or impurity's charge states, levels and formation energy", "of": {"defect": "interstitial As"}, "series": ["Guests between the atoms in AlSb (F-43m)", "As between the atoms in different crystals"], "results": {"r²SCAN+rVV10": {"method": {"name": "r²SCAN+rVV10 supercell at one k-point, searched from several starting structures in PBEsol, corrected for its size, and set against HSE06's band edges, with the energies of the states that are stable or nearly so from a larger supercell of 128 atoms at four k-points", "program": "VASP 6.6.1 for the supercells and the alignment of the band edges, and our DFT code for the host's permittivities, gap in HSE06 and competing phases, with our own scripts for the search, the relaxations and the size correction", "known_error": "As it's run here, against 10 measured levels of interstitials (all in Si or Ge), this method was 0.08 eV off on average, or 7% of the gap (18% at worst), where guessing mid-gap is 27% off. Any that it didn't find in the gap (2) count as at its edge. That passed our mark. The tests of the method as it's run here weren't blind: the calculation, and our rules for which values count, were refined after results on those cases had been seen, though nothing was fitted to them. Formation energies were checked only for 8 interstitial 3d metals in Si, and were 0.43 eV (16%) from measured ones on average, and mostly too low.", "formation_energies": "They are VASP's, all raised by 0.01 eV, which is our DFT code's difference from it on single points at a charge of −1, each with its own elements. That is because VASP's PAW files here are lighter."}, "values": {"host_band_gap_in_HSE06_eV": 1.76, "stable_charges": [1, 0, -1], "transition_levels": [{"charges": "+1/0", "above_valence_band_eV": 0.66, "below_conduction_band_eV": 1.09}, {"charges": "0/-1", "above_valence_band_eV": 0.78, "below_conduction_band_eV": 0.98}], "formation_energy_with_fermi_level_at_valence_band_top_eV": {"+1": 2.75, "0": 3.41, "-1": 4.18, "-2": 6.91}, "formation_energy_with_fermi_level_in_mid_gap_eV": 3.31, "growth_for_these_energies": {"favours_the_defect": "most", "chemical_potentials_from_elements_at_0_K_eV": {"As": -0.74}, "in_equilibrium_with": ["elemental Sb", "solid AlAs from the Materials Project"]}, "unpaired_electrons": {"+1": 0, "0": 1, "-1": 0}, "capture_of_a_carrier": {"check_of_the_relaxation_energy": {"method": "r²SCAN+rVV10 in VASP, on its own structures, corrected for each cell's size", "in_the_first_supercell_at_one_k_point_eV": 0.15, "in_128_atoms_with_four_k_points_eV": 0.15}, "charge_before": 0, "captures": "electron", "zero_phonon_line_eV": 0.98, "relaxation_energy_eV": 0.15, "mean_phonon_energy_meV": 32, "huang_rhys_factor": 4.7, "classical_barrier_to_nonradiative_capture_eV": 1.14, "emission_peak_if_radiative_eV": 0.83, "emission_width_at_300_K_eV": 0.22}}, "bader_charges": {"method": "Bader's partition of r²SCAN+rVV10's density in our DFT code, on VASP's structures and spins, in units of e. They are usually much smaller than formal charges.", "by_the_cell's_charge": {"+1": {"guest": -0.82, "nearest_neighbours": [{"element": "Al", "count": 3, "mean_charge": 1.77, "in_the_perfect_crystal": 1.84}, {"element": "Sb", "count": 3, "mean_charge": -1.34, "in_the_perfect_crystal": -1.84}]}, "0": {"guest": -1.37, "nearest_neighbours": [{"element": "Al", "count": 3, "mean_charge": 1.86, "in_the_perfect_crystal": 1.84}, {"element": "Sb", "count": 1, "mean_charge": -0.9, "in_the_perfect_crystal": -1.84}]}, "−1": {"guest": -1.53, "nearest_neighbours": [{"element": "Al", "count": 3, "mean_charge": 1.9, "in_the_perfect_crystal": 1.84}, {"element": "Sb", "count": 1, "mean_charge": -1.2, "in_the_perfect_crystal": -1.84}]}}}, "second_code": {"method": "Our DFT code repeated the stable states in r²SCAN+rVV10 as single points on VASP's structures and spins, with its own PAW files and its own energies of the elements. It then searched each for a lower electronic state, with the spin free and the atoms held. The structures, the band edges, any change in a larger supercell and any hydrogen-like estimate are taken from the first calculation, so those aren't checked.", "levels_above_valence_band": {"(+1/0)": {"VASP_eV": 0.66, "dft_eV": 0.68, "difference_as_percent_of_the_gap": 0.8}, "(0/−1)": {"VASP_eV": 0.78, "dft_eV": 0.78, "difference_as_percent_of_the_gap": 0.4}}, "formation_energy_from_the_elements_in_mid_gap": {"VASP_eV": 2.55, "dft_eV": 2.57, "difference_as_percent": 0.6}, "search_by_charge": {"+1": "It found no state more than 0.05 eV lower.", "0": "It found no state more than 0.05 eV lower.", "−1": "It found no state more than 0.05 eV lower."}}, "g0w0": {"method": "Our DFT code ran G₀W₀ from r²SCAN, without spin–orbit coupling, on the host's own cell, with a k-mesh of 4×4×4, and on the defect's closed shells, with the supercell's 54 sites and one k-point. A closed shell's quasiparticle gives the level with the atoms held, and our own code corrects that for the cell's size, taking its charge as a point. VASP's energy of the relaxation that follows is added where an electron leaves, and subtracted where one arrives. A level that takes several electrons at once is the mean of its steps. These levels weren't converged in the cell's size or checked against measurements, and a d or f level can depend strongly on the functional from which G₀W₀ starts.", "host's_gap_eV": 1.95, "levels": {"(+1/0)": {"r²SCAN+rVV10's_level_as_percent_of_HSE06's_gap": 38, "G₀W₀'s_level_above_its_valence_band_eV": 0.76, "as_percent_of_its_gap": 39, "steps": [{"from_charge": 1, "to_charge": 0, "G₀W₀'s_level_with_the_atoms_held_eV": 1.35, "r²SCAN+rVV10's_relaxation_energy_eV": 0.77, "change_in_a_larger_supercell_eV": 0.17}]}, "(0/−1)": {"r²SCAN+rVV10's_level_as_percent_of_HSE06's_gap": 44, "G₀W₀'s_level_above_its_valence_band_eV": 0.82, "as_percent_of_its_gap": 42, "steps": [{"from_charge": -1, "to_charge": 0, "G₀W₀'s_level_with_the_atoms_held_eV": 0.7, "r²SCAN+rVV10's_relaxation_energy_eV": 0.14, "change_in_a_larger_supercell_eV": -0.02}]}}}}, "HSE06": {"method": {"name": "HSE06 supercell at one k-point, with the atoms relaxed from where r²SCAN+rVV10 left them after a search in PBEsol, and corrected for its size, with r²SCAN+rVV10's changes of energy in a larger supercell of 128 atoms at four k-points", "program": "Our DFT code, after the semilocal runs in VASP 6.6.1, with our own scripts for the search, the relaxations and the size correction", "known_error": "As it's run here, against 9 measured levels of interstitials (all in Si or Ge), this method was 0.13 eV off on average, or 12% of the gap (28% at worst), where guessing mid-gap is 26% off. Any that it didn't find in the gap (2) count as at its edge. That missed our pass mark, since it lacked over a fifth of the levels. It gave no value for 1 more. The tests of the method as it's run here weren't blind: the calculation, and our rules for which values count, were refined after results on those cases had been seen, though nothing was fitted to them."}, "values": {"host_band_gap_eV": 1.76, "stable_charges": [1, 0, -1], "transition_levels": [{"charges": "+1/0", "above_valence_band_eV": 0.59, "below_conduction_band_eV": 1.17}, {"charges": "0/-1", "above_valence_band_eV": 0.7, "below_conduction_band_eV": 1.06}]}}, "DD-RSH-CAM": {"method": {"name": "DD-RSH-CAM supercell at one k-point, with the atoms relaxed from where r²SCAN+rVV10 left them after a search in PBEsol, and corrected for its size, with r²SCAN+rVV10's changes of energy in a larger supercell of 128 atoms at four k-points", "program": "Our DFT code, after the semilocal runs in VASP 6.6.1, with our own scripts for the search, the relaxations and the size correction", "known_error": "As it's run here, against 9 measured levels of interstitials (all in Si or Ge), this method was 0.23 eV off on average, or 20% of the gap (54% at worst), and mostly too high, where guessing mid-gap is 26% off. Any that it didn't find in the gap (2) count as at its edge. That missed our pass mark, since it lacked over a fifth of the levels. It gave no value for 1 more. The tests of the method as it's run here weren't blind: the calculation, and our rules for which values count, were refined after results on those cases had been seen, though nothing was fitted to them."}, "values": {"host_band_gap_eV": 1.79, "stable_charges": [1, 0, -1], "transition_levels": [{"charges": "+1/0", "above_valence_band_eV": 0.63, "below_conduction_band_eV": 1.16}, {"charges": "0/-1", "above_valence_band_eV": 0.73, "below_conduction_band_eV": 1.07}]}}}, "formation_energy_from_the_elements_in_mid_gap": {"about": "The guest comes from its element at 0 K, and any atom that it replaces returns to its own, so no compound limits their chemical potentials. The Fermi level is in the middle of HSE06's gap, and each method has its own lowest charge there. The elements have r²SCAN's structures and magnetic orders in each method, but for weak moments and moves worth under 0.05 eV, and any change that r²SCAN found in a larger supercell is added in each. Unless it's noted otherwise, the r²SCAN and rev-vdW-DF2 values are VASP's, shifted by our DFT code's difference from it on single points in r²SCAN. The HSE06 value comes from the same code and supercells as its levels, with no dispersion forces. The rev-vdW-DF2 value comes from single points in VASP on r²SCAN's structures and spins, at each charge within 0.5 eV of the lowest in r²SCAN. HSE06's and rev-vdW-DF2's formation energies haven't been checked against measurements.", "r²SCAN+rVV10": {"program": "VASP, shifted towards our DFT code", "charge": -1, "energy_eV": 2.57}, "HSE06": {"program": "our DFT code", "charge": -1, "energy_eV": 2.58, "by_charge_with_fermi_level_at_valence_band_top_eV": {"+1": 2.18, "0": 2.76, "−1": 3.46}}, "rev-vdW-DF2": {"program": "VASP, shifted towards our DFT code", "charge": -1, "energy_eV": 2.37}, "agreement": {"on_the_sign": "they agree", "spread_eV": 0.21, "spread_as_percent_of_the_mean_size": 8}}, "explaining_quantities": {"about": "These are for the first supercell, and the charges that came out stable, except those whose energy is only an estimate. Each functional relaxes from the last one's structure, and stops once it's predicted to gain under 8 meV more (16 in r²SCAN, after its first step), so distances may be a few hundredths of an Å off its own minimum, or still the last one's. One k-point can split bonds that should be equal, by as much as 6% for a soft centre in a narrow gap, and so a splitting of that size doesn't show a real distortion. A guest's move off its site may be false too. Orbitals are Kohn–Sham ones at the supercell's one k-point, which misses the band edges, and count from that functional's own valence-band top with no correction for the cell's charge, so they aren't transition levels. The nearest atoms needn't all be bonded.", "host_band_edges_on_r²SCAN+rVV10's_structure_with_the_mean_potentials_aligned": {"r²SCAN+rVV10": {"valence_band_top_eV": 0.0, "conduction_band_bottom_eV": 1.42}, "HSE06": {"valence_band_top_eV": -0.26, "conduction_band_bottom_eV": 1.49}}, "host_static_permittivity_in_r²SCAN_principal_values": [11.5, 11.5, 11.5], "r²SCAN+rVV10": {"moments_and_shares": "within VASP's atomic spheres", "by_charge": {"+1": {"no_atom_moved_in_this_functional": true, "nearest_atoms_Å": {"Al": [2.63, 2.66, 2.67], "Sb": [2.72, 2.72, 2.73]}, "largest_move_of_a_host_atom_Å": 0.21, "the_cell's_moment_μB": 0, "highest_filled_orbital": {"eV": -0.14, "percent_on_the_guest": 1}, "lowest_empty_orbital": {"eV": 1.06, "percent_on_the_guest": 26}}, "0": {"nearest_atoms_Å": {"Al": [2.39, 2.62, 2.64], "Sb": [2.68]}, "largest_move_of_a_host_atom_Å": 1.43, "the_cell's_moment_μB": 1, "moment_on_the_guest_μB": 0.12, "highest_filled_orbital": {"eV": 0.06, "percent_on_the_guest": 18}, "lowest_empty_orbital": {"eV": 0.46, "percent_on_the_guest": 23}}, "-1": {"nearest_atoms_Å": {"Al": [2.34, 2.59, 2.6], "Sb": [2.74]}, "largest_move_of_a_host_atom_Å": 1.41, "the_cell's_moment_μB": 0, "highest_filled_orbital": {"eV": 0.36, "percent_on_the_guest": 24}, "lowest_empty_orbital": {"eV": 1.84, "percent_on_the_guest": 1}}}}, "HSE06": {"moments_and_shares": "Hirshfeld's and Voronoi's, in our DFT code", "by_charge": {"+1": {"nearest_atoms_Å": {"Al": [2.64, 2.67, 2.68], "Sb": [2.71, 2.71, 2.72]}, "largest_move_of_a_host_atom_Å": 0.2, "the_cell's_moment_μB": 0, "highest_filled_orbital": {"eV": -0.19, "percent_on_the_guest": 1}, "lowest_empty_orbital": {"eV": 1.44, "percent_on_the_guest": 15}}, "0": {"nearest_atoms_Å": {"Al": [2.4, 2.63, 2.65], "Sb": [2.66]}, "largest_move_of_a_host_atom_Å": 1.44, "the_cell's_moment_μB": 1, "moment_on_the_guest_μB": 0.2, "highest_filled_orbital": {"eV": 0.08, "percent_on_the_guest": 15}, "lowest_empty_orbital": {"eV": 0.8, "percent_on_the_guest": 18}}, "-1": {"nearest_atoms_Å": {"Al": [2.34, 2.59, 2.6], "Sb": [2.73]}, "largest_move_of_a_host_atom_Å": 1.41, "the_cell's_moment_μB": 0, "highest_filled_orbital": {"eV": 0.38, "percent_on_the_guest": 18}, "lowest_empty_orbital": {"eV": 2.17, "percent_on_the_guest": 1}}}}, "DD-RSH-CAM": {"moments_and_shares": "Hirshfeld's and Voronoi's, in our DFT code", "by_charge": {"+1": {"nearest_atoms_Å": {"Al": [2.64, 2.67, 2.68], "Sb": [2.71, 2.71, 2.72]}, "largest_move_of_a_host_atom_Å": 0.2, "the_cell's_moment_μB": 0, "highest_filled_orbital": {"eV": -0.18, "percent_on_the_guest": 1}, "lowest_empty_orbital": {"eV": 1.5, "percent_on_the_guest": 15}}, "0": {"nearest_atoms_Å": {"Al": [2.4, 2.63, 2.65], "Sb": [2.67]}, "largest_move_of_a_host_atom_Å": 1.44, "the_cell's_moment_μB": 1, "moment_on_the_guest_μB": 0.2, "highest_filled_orbital": {"eV": 0.07, "percent_on_the_guest": 15}, "lowest_empty_orbital": {"eV": 0.87, "percent_on_the_guest": 17}}, "-1": {"nearest_atoms_Å": {"Al": [2.34, 2.59, 2.6], "Sb": [2.73]}, "largest_move_of_a_host_atom_Å": 1.41, "the_cell's_moment_μB": 0, "highest_filled_orbital": {"eV": 0.36, "percent_on_the_guest": 18}, "lowest_empty_orbital": {"eV": 2.2, "percent_on_the_guest": 1}}}}}, "structure": {"host": {"relaxed_in": "r²SCAN+rVV10", "relaxed_by": "our DFT code", "cell": {"a": 6.158}, "sites": [["Al", "4a", 0, 0, 0], ["Sb", "4c", 0.25, 0.25, 0.25]], "starting_structure": "a measured one from the Crystallography Open Database"}, "defect_in_r²SCAN+rVV10": {"supercell_vectors_Å": [[9.237, 0.0, -9.237], [0.0, 9.237, -9.237], [9.237, 9.237, 0.0]], "the_16_nearest_atoms_from_the_guest_by_charge_Å": {"+1": [["Al", -0.67, 2.45, -0.67], ["Al", 2.48, -0.7, -0.68], ["Al", -0.69, -0.7, 2.48], ["Sb", 0.92, 0.87, -2.41], ["Sb", -2.41, 0.87, 0.92], ["Sb", 0.9, -2.41, 0.91], ["Sb", -2.15, -2.18, -2.14], ["Al", -0.69, -0.71, -3.81], ["Al", -3.82, -0.71, -0.68], ["Al", -0.69, -3.84, -0.68], ["Al", 2.35, 2.34, 2.36], ["Sb", 3.95, 0.85, 0.86], ["Sb", 0.86, 3.95, 0.87], ["Sb", 0.85, 0.84, 3.97], ["Sb", -2.25, 3.92, -2.24], ["Sb", 3.94, -2.27, -2.26]], "0": [["Al", 0.68, 2.19, -0.68], ["Al", -2.36, -0.96, -0.63], ["Al", 0.61, -0.99, 2.37], ["Sb", -1.89, 0.12, 1.9], ["Sb", 2.19, 0.53, -2.17], ["Sb", -0.91, -2.59, -2.18], ["Sb", 2.2, -2.59, 0.93], ["Al", 0.63, -1.01, -3.68], ["Al", 3.71, -1.02, -0.61], ["Al", 0.64, -4.1, -0.61], ["Sb", -0.97, 3.64, -2.14], ["Sb", 2.16, 3.64, 0.97], ["Al", -2.7, 2.42, 2.65], ["Sb", 2.13, 0.53, 3.97], ["Sb", -3.98, 0.54, -2.14], ["Sb", -3.98, -2.55, 0.9]], "-1": [["Al", 0.63, 2.17, -0.62], ["Al", 0.53, -0.95, 2.35], ["Al", -2.36, -0.95, -0.51], ["Sb", -1.93, 0.12, 1.94], ["Sb", 2.14, 0.5, -2.14], ["Sb", -1.0, -2.61, -2.11], ["Sb", 2.12, -2.61, 0.99], ["Al", 0.56, -1.06, -3.62], ["Al", 3.63, -1.05, -0.57], ["Al", 0.57, -4.13, -0.57], ["Sb", -1.02, 3.61, -2.08], ["Sb", 2.08, 3.62, 1.02], ["Al", -2.69, 2.4, 2.67], ["Sb", -4.01, 0.5, -2.07], ["Sb", 2.07, 0.5, 4.01], ["Sb", -0.88, -2.61, 4.02]]}}}, "notes": {"on all the methods": ["Charges from +1 to −3 were calculated, in a supercell of 54 atoms whose images lie 13.1 Å apart. There, at one mean-value k-point, away from Γ, VASP relaxed 67 defect structures with PBEsol, and then, with r²SCAN+rVV10, the best at each charge that the defect held. A relaxation stops, often at its first step in the second functional, once it is predicted to gain under 4 meV more in the first or 8 meV in the second (16 after its first step), and that gain is counted. One that runs out of steps may have up to 50 meV left. The size correction (after Kumagai and Oba) uses a static permittivity of 11.5. Of the structures in PBEsol, 36 began from random places, at charges of +1, 0 and −1. Where PBEsol left other forms near the best there, the lowest few were relaxed in r²SCAN+rVV10 too. Last, eight in PBEsol began from the best structure of a nearby charge. That stage found no clearly lower state that is counted. Since the first supercell's size can decide between close structures, one more of them, at a charge of +1, was relaxed in r²SCAN+rVV10 in a larger one too. No clearly lower state came of that.", "Only its likeliest places and some random ones were calculated, so a lower one may have been missed.", "A guest that takes a host atom's site, and leaves that atom between the others, can count as this defect too, but the search often misses such forms. The values aren't compared with those of the two as separate defects, which may cost less.", "Only the nearest neighbours are listed, so longer bonds may be left out.", "Every value leaves out spin–orbit coupling, which in r²SCAN+rVV10 narrows the host's gap by 0.21 eV (14%).", "The host was relaxed with its symmetry kept. On a coarser k-mesh that both codes took, VASP's gap with the supercell's PAW files differs from our DFT code's in HSE06 by +0.052 eV (+3.0%), and in DD-RSH-CAM by +0.204 eV (+11.4%). The conduction-band bottom is set by our DFT code's gap, so depths below it from VASP's cells would change by as much against VASP's own.", "DD-RSH-CAM's share of exact exchange comes from the electronic permittivity in r²SCAN, and wasn't made self-consistent. Fitted to the screening in the random-phase approximation on r²SCAN's bands, its inverse range is 1.14 Å⁻¹.", "The search can still miss a lower structure. In 91 settled defects of a random sample, twelve further random starting structures at each charge that they held lowered the least energy at some Fermi level by over 0.1 eV in 11, in r²SCAN's first supercell. The median of those falls was 0.4 eV (17% of the gap), and the largest 1.9 eV. Counting unstable charges too, 27 of 424 states fell by over 0.1 eV. This record's values include no such further random structures.", "To scale any error here, 0.1 eV is 5.7% of this crystal's gap in HSE06. The tests and other runs of ours that the methods' notes cite mostly used earlier builds of the programs."], "on r²SCAN+rVV10": ["Aligned by the mean electrostatic potential, HSE06's valence-band top lies 0.26 eV below r²SCAN+rVV10's, and its conduction-band bottom 0.07 eV above r²SCAN+rVV10's, whose gap is 1.42 eV with the supercell's settings. Unless it is said below, a deep level stays put while those edges move, so its depth changes by that edge's shift.", "With r²SCAN+rVV10, VASP also relaxed the states that are stable or nearly so in a larger supercell, of 128 atoms whose images lie 17.4 Å apart, and corrected them likewise. That changed their energies by +0.11 eV at +1, +0.29 eV at 0, +0.39 eV at 0 with the hole trapped and +0.26 eV at −1. In that cell they and the perfect crystal were last relaxed with four k-points in place of one, which by itself changed their energies by up to 0.19 eV, except that a state with a trapped or a widely spread carrier kept one, and takes that change from a state without it. The results include those changes, while the structures and the relaxation that follows a capture are the first cell's. Any other charge takes the change of the nearest one that was repeated without a trapped carrier. Counting from the valence-band top, the first cell alone gave (+1/0) at 0.49 eV; (0/−1) at 0.80 eV. A still larger cell might move (+1/0) and the formation energy by up to as much again, either way.", "At a charge of −1, it has 3 Al at 2.34 to 2.60 Å and 1 Sb at 2.74 Å, and one Sb atom has moved 1.4 Å away from it, and two Sb have formed a bond of 3.11 Å. At a charge of 0, with one unpaired electron and 55% of the atoms' spin on one Sb and one As, it has 3 Al at 2.39 to 2.64 Å and 1 Sb at 2.68 Å, and one Sb atom has moved 1.4 Å away from it, and two Sb have formed a bond of 3.15 Å. At a charge of +1, it has 3 Al at 2.63 to 2.67 Å and 3 Sb at 2.72 Å.", "From its element at 0 K, whatever else that would form, it costs 0.74 eV less.", "At a charge of 0 the defect can capture an electron from the conduction-band bottom, which frees 0.98 eV. The atoms then move, by 1.9 amu^½ Å in mass-weighted distance, and give 0.15 eV to phonons, so the emission peaks at 0.83 eV. Of that relaxation, 0.04 eV is the correction for the cell's size, mostly for the ions' polarisation beyond it. The motion and its forces are only those within the cell. By the forces that set off that motion, the phonons' mean energy is 32 meV, and so the Huang–Rhys factor is 4.7. That makes the band 0.16 eV wide at half its height in the cold, and 0.22 eV at 300 K. The two states' parabolas cross 1.1 eV up, which is the classical barrier to capture without light. Any error in HSE06's gap passes into these energies. Stiff modes rule the phonons' mean energy, so the Huang–Rhys factor is a lower bound. In our tests of an earlier version of this method in GaN, emission peaks were 0.15 to 0.9 eV too low, or 4 to 26% of its gap.", "With the Fermi level at the valence-band top, the formation energy is 9.00 eV at a charge of −3. By these runs that charge is never stable, and in a larger cell the defect may not keep it.", "The charge 0 is stable by only 0.06 eV, which is within this method's error, so it may not be stable at all.", "The chemical potentials rest on energies at 0 K in r²SCAN+rVV10, by our DFT code, of the elements, the host and any competing phases, each relaxed within its symmetry and searched for lower magnetic states in small cells. Those phases were picked from lists of known and predicted crystals by earlier calculations and learned potentials' estimates, so one may have been missed. Unmeasured cells that seem to be only the host with a little of the guest weren't counted."], "on HSE06": ["Our DFT code then relaxed the perfect cell and six of the defect's structures in HSE06, on the same lattice but without dispersion forces. The perfect cell's atoms hardly moved. The valence-band top is the perfect cell's highest level, moved by HSE06's step from its k-point to the true top, and the gap of 1.8 eV is HSE06's by our DFT code.", "At each structure's end our DFT code searched for a lower electronic state, with the net spin free. The atoms were held in that search, so it can miss a state that is lower only once they have moved. For the states that count it found none more than 0.03 eV lower.", "With r²SCAN+rVV10, VASP also relaxed the states that are stable or nearly so in a larger supercell, of 128 atoms whose images lie 17.4 Å apart, and corrected them likewise. That changed their energies by +0.11 eV at +1, +0.29 eV at 0 and +0.26 eV at −1. In that cell they and the perfect crystal were last relaxed with four k-points in place of one, which by itself changed their energies by up to 0.19 eV, except that a state with a trapped or a widely spread carrier kept one, and takes that change from a state without it. HSE06 wasn't run in that cell, and its energies at those charges are given the same changes. A still larger cell might move a level by up to as much again, either way. Any other charge takes the change of the nearest one that was repeated without a trapped carrier. Where its own hole is spread and not trapped, that state takes the change of the one without it.", "Counting from the valence-band top, the study from r²SCAN+rVV10's energies, in the same gap, has (+1/0) at 0.66 eV; (0/−1) at 0.78 eV.", "At a charge of −1, it has 3 Al at 2.34 to 2.60 Å and 1 Sb at 2.73 Å, and one Sb atom has moved 1.4 Å away from it, and two Sb have formed a bond of 3.12 Å. At a charge of 0, with one unpaired electron and 48% of the atoms' spin on one Sb and one As, it has 3 Al at 2.40 to 2.65 Å and 1 Sb at 2.66 Å, and one Sb atom has moved 1.4 Å away from it, and two Sb have formed a bond of 3.15 Å. At a charge of +1, it has 3 Al at 2.64 to 2.68 Å and 3 Sb at 2.71 Å.", "The defect's own relaxation in HSE06 gained 0.01 eV at +1, 0.01 eV at 0, 0.01 eV at −1, 0.00 eV at −2 and 0.01 eV at −3.", "The atoms then move, by 2.0 amu^½ Å in mass-weighted distance, and give 0.16 eV to phonons, so the emission peaks at 0.89 eV. Of that relaxation, 0.04 eV is the correction for the cell's size, mostly for the ions' polarisation beyond it. The motion and its forces are only those within the cell. By the forces that set off that motion, the phonons' mean energy is 32 meV, and so the Huang–Rhys factor is 5.1. That makes the band 0.17 eV wide at half its height in the cold, and 0.23 eV at 300 K. The two states' parabolas cross 1.2 eV up, which is the classical barrier to capture without light. Any error in HSE06's gap passes into these energies. Stiff modes rule the phonons' mean energy, so the Huang–Rhys factor is a lower bound. This hybrid's light, as it's calculated here, wasn't checked against measurement.", "The charge 0 is stable by only 0.05 eV, which is within this method's error, so it may not be stable at all."], "on DD-RSH-CAM": ["Our DFT code then relaxed the perfect cell and six of the defect's structures in DD-RSH-CAM, on the same lattice but without dispersion forces. The perfect cell's atoms hardly moved. The valence-band top is the perfect cell's highest level, moved by DD-RSH-CAM's step from its k-point to the true top, and the gap of 1.8 eV is DD-RSH-CAM's by our DFT code. DD-RSH-CAM's share of exact exchange falls from 100% at short range to 10% at long range, which is the inverse of the crystal's electronic permittivity, and is half way between at 0.4 Å.", "At each structure's end our DFT code searched for a lower electronic state, with the net spin free. The atoms were held in that search, so it can miss a state that is lower only once they have moved. For the states that count it found none more than 0.03 eV lower.", "With r²SCAN+rVV10, VASP also relaxed the states that are stable or nearly so in a larger supercell, of 128 atoms whose images lie 17.4 Å apart, and corrected them likewise. That changed their energies by +0.11 eV at +1, +0.29 eV at 0 and +0.26 eV at −1. In that cell they and the perfect crystal were last relaxed with four k-points in place of one, which by itself changed their energies by up to 0.19 eV, except that a state with a trapped or a widely spread carrier kept one, and takes that change from a state without it. DD-RSH-CAM wasn't run in that cell, and its energies at those charges are given the same changes. A still larger cell might move a level by up to as much again, either way. Any other charge takes the change of the nearest one that was repeated without a trapped carrier. Where its own hole is spread and not trapped, that state takes the change of the one without it.", "Counting from the valence-band top, the study from r²SCAN+rVV10's energies, in HSE06's gap of 1.8 eV, has (+1/0) at 0.66 eV; (0/−1) at 0.78 eV. That puts (+1/0) 1.10 eV and (0/−1) 0.98 eV below HSE06's conduction-band bottom.", "At a charge of −1, it has 3 Al at 2.34 to 2.60 Å and 1 Sb at 2.73 Å, and one Sb atom has moved 1.4 Å away from it, and two Sb have formed a bond of 3.11 Å. At a charge of 0, with one unpaired electron and 48% of the atoms' spin on one Sb and one As, it has 3 Al at 2.40 to 2.65 Å and 1 Sb at 2.67 Å, and one Sb atom has moved 1.4 Å away from it, and two Sb have formed a bond of 3.15 Å. At a charge of +1, it has 3 Al at 2.64 to 2.68 Å and 3 Sb at 2.71 Å.", "The defect's own relaxation in DD-RSH-CAM gained 0.01 eV at +1, 0.01 eV at 0, 0.00 eV at −1, 0.00 eV at −2 and 0.00 eV at −3.", "The atoms then move, by 2.0 amu^½ Å in mass-weighted distance, and give 0.16 eV to phonons, so the emission peaks at 0.91 eV. Of that relaxation, 0.04 eV is the correction for the cell's size, mostly for the ions' polarisation beyond it. The motion and its forces are only those within the cell. By the forces that set off that motion, the phonons' mean energy is 32 meV, and so the Huang–Rhys factor is 5.0. That makes the band 0.17 eV wide at half its height in the cold, and 0.23 eV at 300 K. The two states' parabolas cross 1.3 eV up, which is the classical barrier to capture without light. Any error in DD-RSH-CAM's gap passes into these energies. Stiff modes rule the phonons' mean energy, so the Huang–Rhys factor is a lower bound. This hybrid's light, as it's calculated here, wasn't checked against measurement.", "The charge 0 is stable by only 0.05 eV, which is within this method's error, so it may not be stable at all."]}, "run_times": ["HSE06 single point, with a search for lower states, in our DFT code (54 atoms): 125 s on 8 vCPUs (AMD EPYC).", "HSE06 relaxation, with a search for lower states, in our DFT code (54 atoms): 87 s on 8 vCPUs (AMD EPYC).", "HSE06 band edges of the host in our DFT code (2 atoms): 5 s on 16 vCPUs (AMD EPYC).", "HSE06 relaxation, with a search for lower states, in our DFT code, 6 runs (55 atoms): 11 to 18 s each on one H200.", "DD-RSH-CAM single point, with a search for lower states, in our DFT code (54 atoms): 146 s on 8 vCPUs (AMD EPYC).", "DD-RSH-CAM relaxation, with a search for lower states, in our DFT code (54 atoms): 109 s on 8 vCPUs (AMD EPYC).", "DD-RSH-CAM band edges of the host in our DFT code (2 atoms): 6 s on 16 vCPUs (AMD EPYC).", "DD-RSH-CAM relaxation, with a search for lower states, in our DFT code, 6 runs (55 atoms): 16 to 24 s each on one H200.", "HSE06 single point, with a search for lower states, in our DFT code (55 atoms): 8 s on one H200.", "DD-RSH-CAM single point, with a search for lower states, in our DFT code (55 atoms): 14 s on one H200.", "HSE06 single point of a reference in our DFT code (2 atoms): 28 s on 8 vCPUs (AMD EPYC).", "r²SCAN+rVV10 single point, with a search for lower states, in our DFT code, 4 runs (54 to 55 atoms): 90 to 134 s each on 8 vCPUs (Intel Xeon).", "r²SCAN+rVV10 single point of a reference in our DFT code (2 atoms): 8 s on 8 vCPUs (Intel Xeon).", "G₀W₀ of the host in our DFT code (2 atoms): 7 s on 16 vCPUs (AMD EPYC).", "G₀W₀ of a doped supercell in our DFT code, 2 runs (55 atoms): 104 to 107 s each on 16 vCPUs (Intel Xeon)."]}